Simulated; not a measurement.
{"formula": "CaSO4·2H2O", "space_group": "C2/c", "property": "Bader charges", "method": {"name": "r²SCAN+rVV10, with Bader's analysis of the density", "program": "our DFT code", "known_error": "In our tests on over 100 crystals, our DFT code's and VASP's mean charges of an element differed by 0.01 e in the median, and by about 0.3 e at most, in perchlorates, where our DFT code's match a calculation with all the electrons."}, "notes": ["Sites are numbered by element in the order of the structure's list, and are given only where an element's atoms differ by 0.05 e or more.", "A Bader charge is not an oxidation state: in a salt it's usually smaller, and in an alloy it also counts how the atoms share the space.", "Our own script averages the atoms' charges, and gives any maximum of the density on a bond between two like atoms of a non-metal or metalloid to those atoms.", "The remaining notes are on the crystal's structure and ground state.", "The gap in r²SCAN+rVV10 is typically 20 to 30% too narrow, by our tests."], "caution": "The crystal's structure or ground state is in some doubt; see the notes after the results.", "structure": {"cell": {"a": 6.224, "b": 15.019, "c": 5.647, "beta": 115.06}, "sites": [["Ca", "4e", 0, 0.1681, 0.25], ["H", "8f", 0.2366, 0.4133, 0.244], ["H", "8f", 0.2492, 0.0024, 0.5886], ["S", "4e", 0, 0.6731, 0.25], ["O", "8f", 0.0866, 0.2712, 0.5929], ["O", "8f", 0.2036, 0.3827, 0.9205], ["O", "8f", 0.2195, 0.0662, 0.5775]], "relaxed_in": "r²SCAN+rVV10", "starting_structure": "a measured one from the Crystallography Open Database"}, "values": {"mean_charges_e": {"Ca": 1.68, "H": 0.63, "S": 4.09, "O": -1.38}, "charges_of_unlike_sites_e": {"O1": -1.45, "O2": -1.43, "O3": -1.27}, "mean_basin_volumes_Å3": {"Ca": 11.5, "H": 1.8, "S": 3.4, "O": 16.3}}, "ground_state": {"method": "r²SCAN+rVV10", "program": "our DFT code", "energy_above_hull_meV_per_atom": 2, "magnetic_order": "none"}, "notes_on_the_results": {"notes": ["The remaining notes are on the crystal's structure and ground state.", "Learned potentials relaxed some other structures of this formula and put them higher, and DFT didn't calculate them, so one may still be lower."]}, "run_times": {"this_property": ["Our DFT code, r²SCAN+rVV10 single point with Bader charges (24 atoms, 192 k-points): 15 s on 16 vCPUs (AMD EPYC)."]}}